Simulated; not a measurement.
{"material": "amorphous Hf₆₇Ba₁₈La₁₅ oxide", "family": "optical oxide films and glasses", "design": {"base": "Hf", "second": "La", "second_percent": 15, "third": "Ba", "third_percent": 18, "fourth": null, "fourth_percent": 0}, "nominal_atomic_percent": {"Ba": 6.56, "Hf": 24.41, "La": 5.46, "O": 63.57}, "method": "One cell of this glass, which learned potentials quenched from the melt and DFT then relaxed. One cell's values scatter about the glass's. Springs kept the hot anions from pairing. So fast a quench leaves more disorder than a real glass has, and the composition may really crystallise or unmix. VASP then calculated the cells in r²SCAN+rVV10 at one k-point, without spin. A cell counts as relaxed if no force is over 0.15 eV/Å. A learned potential proposes how the ions follow a strain or a field, and directions in which it slides are pinned. That can leave one cell's modulus a fifth too high. The moduli are Voigt's averages, an upper bound. Neighbours are counted within 1.32 times the cation's usual distance to its three nearest anions, and their means are over the cations. The mean bond length averages each kind of bond's median. The formation energy is from the elements' crystals and molecules, whose runs had their own cutoff and k-meshes, with no correction. The electrons' responses are plain r²SCAN's. The spectrum is of independent electrons on a finer mesh, with the empty bands raised by HSE06's shift. Tauc's line is fitted where α is 30,000 to 200,000 per cm, and no gap is given where it ends well below the cells' lowest transitions. The index is at 633 nm, from ε∞ in a finite field, with that spectrum's dispersion.", "check_against_measurements": {"summary": "Against measurements on dense films and bulk glasses of oxides and oxynitrides, this method's mean error, and its root-mean-square error in a change, were: density 1% low and 5% (45 cases); Young's modulus 18% low and 21% (29 cases); index 1% high and 3% (34 cases); dielectric constant κ 3% low and 37% (76 cases); Tauc gap 13% low and 23% (31 cases, and 1 with no value). Over amorphous materials of all sorts, they were 1% high and 2% for 50 bond lengths, and 1% high and 13% for 53 coordination numbers. No formation energy or thermal conductivity was compared.", "properties": {"density": {"bar": "met", "least_change_taken_as_resolved": "12%"}, "Young's modulus": {"bar": "missed, with an error in a change of 21% (23% among films), against a bar of 11% and 64% for predicting no change", "least_change_taken_as_resolved": "26%"}, "refractive index": {"bar": "missed, with an error in a change of 4.1% among films, against a bar of 3.5% and 19% for predicting no change", "least_change_taken_as_resolved": "7%"}, "dielectric constant κ": {"bar": "missed, with an error in a change of 37% (45% among films), against a bar of 15% and 90% for predicting no change", "least_change_taken_as_resolved": "57%"}, "Tauc gap": {"bar": "missed, with an error in a change of 23%, against a bar of 9% and 39% for predicting no change", "least_change_taken_as_resolved": "26%"}, "mean bond length": {"bar": "missed, with an error in a change of 2.7% among films, against a bar of 2% and 22% for predicting no change", "least_change_taken_as_resolved": "4%"}, "mean coordination number": {"bar": "missed, with an error in a change of 13% (15% among films), against a bar of 10% and 69% for predicting no change", "least_change_taken_as_resolved": "17%"}}}, "atoms_in_the_cell": {"Ba": 6, "Hf": 25, "La": 6, "O": 65}, "density_g_per_cm3": 7.939, "youngs_modulus_gpa": 93.15, "mean_coordination": 6.405, "mean_bond_length_angstrom": 2.28, "formation_energy_ev_per_atom": -3.677, "bulk_modulus_gpa": 86.644, "shear_modulus_gpa": 35.262, "failures": [], "structure_from_the_learned_potential": {"cubic_cell_side_angstrom": 11.458, "positions_angstrom": {"Ba": [[9.224, 8.434, 10.439], [1.731, 9.92, 1.968], [7.196, 2.203, 10.533], [10.042, 4.523, 11.001], [1.513, 3.062, 1.579], [4.136, 9.805, 5.614]], "Hf": [[10.035, 0.445, 9.351], [10.119, 3.091, 7.583], [3.898, 4.689, 10.503], [5.182, 4.006, 3.203], [6.517, 5.694, 0.405], [8.358, 5.972, 3.813], [1.305, 10.055, 9.882], [8.321, 2.915, 2.402], [11.194, 6.539, 2.691], [3.552, 6.467, 1.774], [2.735, 1.24, 4.716], [1.542, 6.481, 7.924], [9.826, 6.052, 6.736], [4.659, 1.002, 2.2], [10.648, 1.354, 4.064], [6.286, 8.281, 2.713], [7.306, 0.13, 7.519], [7.383, 3.312, 5.635], [7.305, 8.13, 6.469], [9.362, 9.505, 3.389], [1.221, 1.006, 7.384], [10.179, 0.625, 0.924], [7.253, 5.58, 8.622], [1.081, 7.01, 11.124], [7.43, 10.621, 0.952]], "La": [[4.643, 2.499, 7.338], [0.938, 4.249, 5.181], [4.492, 6.135, 5.919], [10.788, 9.651, 6.397], [4.016, 0.594, 10.329], [4.292, 8.02, 9.253]], "O": [[6.465, 6.229, 2.398], [7.166, 10.131, 2.961], [8.425, 7.746, 2.939], [1.913, 8.091, 9.343], [7.646, 4.072, 0.801], [11.104, 8.514, 3.335], [7.795, 6.106, 5.806], [3.92, 5.594, 3.566], [9.237, 4.024, 6.01], [6.899, 1.47, 6.148], [6.17, 2.311, 2.504], [1.062, 2.234, 3.97], [2.512, 0.104, 8.627], [0.057, 11.429, 10.875], [5.932, 4.719, 10.048], [11.435, 0.247, 2.46], [3.268, 1.342, 0.91], [0.46, 5.915, 9.599], [1.476, 11.32, 5.684], [11.399, 4.776, 7.245], [1.761, 7.375, 1.666], [10.309, 2.428, 2.079], [8.603, 7.284, 7.919], [10.986, 1.894, 6.121], [9.43, 10.161, 1.468], [3.019, 10.017, 10.863], [3.568, 11.296, 3.423], [4.712, 4.509, 1.168], [4.663, 6.728, 11.389], [11.39, 7.436, 7.067], [3.71, 2.568, 3.353], [6.676, 3.973, 7.497], [3.365, 5.853, 9.005], [8.839, 8.797, 5.42], [4.244, 0.82, 5.925], [1.061, 5.185, 3.088], [6.377, 9.825, 7.103], [9.99, 11.004, 4.626], [10.868, 6.576, 0.691], [4.314, 8.224, 2.435], [5.903, 0.777, 8.753], [3.283, 7.837, 7.14], [9.57, 5.061, 2.537], [11.437, 1.975, 8.685], [8.783, 2.182, 4.238], [8.209, 1.089, 1.458], [6.0, 7.972, 4.846], [2.341, 5.323, 0.235], [5.96, 6.962, 7.8], [3.738, 2.899, 9.694], [5.306, 3.841, 5.287], [7.84, 6.321, 10.506], [9.036, 10.588, 7.951], [9.804, 1.944, 10.818], [2.305, 2.443, 6.466], [0.099, 10.768, 8.301], [8.734, 1.71, 8.279], [6.823, 8.72, 0.708], [5.69, 0.152, 0.635], [9.116, 4.719, 8.524], [10.285, 6.211, 4.72], [0.256, 8.862, 11.101], [2.414, 5.426, 6.405], [8.557, 11.063, 10.645], [7.257, 4.217, 3.747]]}}, "structure_relaxed_by_dft": {"cubic_cell_side_angstrom": 11.441, "positions_angstrom": {"Ba": [[9.262, 8.42, 10.429], [1.741, 9.898, 1.96], [7.186, 2.248, 10.495], [10.009, 4.526, 11.022], [1.475, 3.029, 1.557], [4.111, 9.76, 5.596]], "Hf": [[10.017, 0.44, 9.326], [10.11, 3.1, 7.583], [3.903, 4.689, 10.509], [5.164, 3.997, 3.2], [6.523, 5.74, 0.415], [8.343, 5.948, 3.785], [1.319, 10.04, 9.839], [8.277, 2.881, 2.39], [11.181, 6.544, 2.701], [3.532, 6.445, 1.794], [2.729, 1.226, 4.702], [1.529, 6.441, 7.917], [9.817, 6.053, 6.706], [4.646, 0.989, 2.196], [10.62, 1.359, 4.058], [6.276, 8.269, 2.724], [7.303, 0.142, 7.496], [7.366, 3.33, 5.63], [7.296, 8.135, 6.459], [9.34, 9.491, 3.386], [1.2, 1.003, 7.362], [10.162, 0.607, 0.912], [7.257, 5.6, 8.625], [1.075, 7.0, 11.125], [7.416, 10.592, 0.935]], "La": [[4.636, 2.488, 7.326], [0.954, 4.242, 5.165], [4.515, 6.105, 5.954], [10.808, 9.631, 6.35], [4.033, 0.58, 10.31], [4.242, 8.02, 9.27]], "O": [[6.47, 6.218, 2.42], [7.158, 10.12, 2.951], [8.409, 7.74, 2.945], [1.838, 8.074, 9.31], [7.618, 4.088, 0.823], [11.101, 8.522, 3.355], [7.787, 6.1, 5.78], [3.929, 5.592, 3.589], [9.221, 4.029, 6.011], [6.861, 1.497, 6.145], [6.152, 2.306, 2.487], [1.055, 2.225, 3.948], [2.498, 0.135, 8.624], [0.05, 11.407, 10.837], [5.934, 4.765, 10.056], [11.433, 0.25, 2.446], [3.241, 1.31, 0.906], [0.449, 5.882, 9.611], [1.448, 11.287, 5.659], [11.388, 4.779, 7.24], [1.741, 7.36, 1.681], [10.267, 2.41, 2.078], [8.597, 7.266, 7.905], [10.973, 1.904, 6.109], [9.413, 10.142, 1.462], [3.086, 9.933, 10.756], [3.563, 11.258, 3.417], [4.705, 4.526, 1.177], [4.64, 6.73, 11.386], [11.38, 7.422, 7.03], [3.699, 2.547, 3.34], [6.62, 4.018, 7.489], [3.329, 5.829, 9.008], [8.848, 8.772, 5.409], [4.229, 0.784, 5.92], [1.074, 5.177, 3.063], [6.37, 9.831, 7.065], [9.951, 10.999, 4.607], [10.831, 6.608, 0.694], [4.304, 8.209, 2.431], [5.908, 0.778, 8.748], [3.234, 7.809, 7.133], [9.575, 5.074, 2.51], [11.42, 1.975, 8.673], [8.756, 2.195, 4.242], [8.179, 1.072, 1.429], [5.994, 7.964, 4.848], [2.334, 5.314, 0.252], [5.968, 6.997, 7.808], [3.814, 2.892, 9.693], [5.288, 3.825, 5.277], [7.876, 6.317, 10.507], [9.031, 10.575, 7.93], [9.778, 1.938, 10.795], [2.303, 2.426, 6.433], [0.106, 10.742, 8.272], [8.714, 1.711, 8.254], [6.831, 8.661, 0.719], [5.675, 0.143, 0.63], [9.091, 4.694, 8.527], [10.292, 6.186, 4.697], [0.321, 8.886, 11.144], [2.44, 5.379, 6.414], [8.545, 11.035, 10.625], [7.238, 4.208, 3.732]]}}, "run_times": ["melt and quench on the learned potential PET-MAD-S 1.6 (with VASP's single points, to correct its pressure), 6 runs (99 to 104 atoms): 7,677 to 9,636 s each on 4 vCPUs (AMD EPYC).", "r²SCAN+rVV10 relaxation in VASP, 6 runs (99 to 104 atoms): 394 to 2,908 s each on 16 vCPUs (AMD EPYC, Intel Xeon).", "r²SCAN response to a field in VASP, 4 runs (99 to 104 atoms): 2,392 to 5,362 s each on 16 vCPUs (AMD EPYC).", "r²SCAN+rVV10 force constants in VASP, 4 runs (99 to 104 atoms): 999 to 1,308 s each on 16 vCPUs (AMD EPYC).", "r²SCAN+rVV10 elastic constants in VASP, 6 runs (99 to 104 atoms): 1,529 to 5,395 s each on 16 vCPUs (AMD EPYC).", "HSE06 levels in VASP, 4 runs (99 to 104 atoms): 325 to 736 s each on 16 vCPUs (AMD EPYC, Intel Xeon).", "r²SCAN optical spectrum in VASP, 4 runs (99 to 104 atoms): 1,117 to 2,286 s each on 16 vCPUs (AMD EPYC)."]}